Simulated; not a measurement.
{"formula": "Na2FeSnS4", "space_group": "I-4", "property": "refractive index and optical absorption", "method": {"name": "r²SCAN+rVV10 by independent particles, moved to HSE06's gap, without excitons, local fields, phonons or spin–orbit coupling", "program": "dft", "known_error": "We have no test on magnets, and in our tests on 54 other crystals with direct gaps over 1.2 eV, it missed the refractive index measured below the gap by 3% on average."}, "notes": ["HSE06 can open a false gap in a magnetic chalcogenide, pnictide or intermetallic compound of V, Cr, Fe, Co or Ni that is really a metal, or make a real gap far too wide: in one of our tests three times the measured one.", "The onsets share the error of HSE06's gap. In our tests on 44 magnetic insulators of 3d metals, HSE06 missed the measured gap, mostly an edge of absorption, by 0.7 eV on average, and was usually too wide.", "Coordinates of k are in the reciprocal axes of the conventional cell.", "The remaining notes are on the crystal's structure and ground state.", "Without a U, the gap in r²SCAN+rVV10 of a compound with moments on an open d shell can be several times too narrow.", "r²SCAN+rVV10 can choose the wrong magnetic order, or give one to a crystal that really has none."], "caution": "Some of these results are doubtful; see the notes after them.", "structure": {"cell": {"a": 6.402, "c": 9.46}, "sites": [["Na", "2a", 0, 0, 0], ["Na", "2c", 0, 0.5, 0.25], ["Fe", "2b", 0, 0, 0.5], ["Sn", "2d", 0, 0.5, 0.75], ["S", "8g", 0.198, 0.2459, 0.617]], "relaxed_in": "r²SCAN+rVV10", "starting_structure": "a calculated one from the Alexandria database"}, "values": {"refractive_index_at_long_wavelengths": 2.15, "electronic_permittivity": 4.62, "refractive_index_at_589_nm": 2.33, "refractive_index_at_589_nm_by_polarisation": {"across c": 2.35, "along c": 2.3}, "birefringence_at_long_wavelengths": 0.065, "birefringence_at_589_nm": 0.055, "abbe_number": null, "onset_of_direct_absorption_at_1_per_μm_eV": 2.56, "onset_above_band_gap_eV": 0.13, "onset_of_direct_absorption_at_10_per_μm_eV": 2.58, "direct_absorption_at_589_nm_per_μm": 0, "efficiency_of_an_ideal_solar_cell_0.5_μm_thick_by_direct_absorption_percent": 10.7}, "ground_state": {"method": "r²SCAN+rVV10", "program": "dft", "energy_above_hull_meV_per_atom": 58, "magnetic_order": "ferromagnetic"}, "notes_on_the_results": {"notes": ["Every transition is moved up by 1.78 eV, which makes the least direct gap 2.56 eV, as in HSE06. The band gap in HSE06 is 2.43 eV, and without a phonon or the flip of a spin nothing is absorbed between the two.", "The transition across r²SCAN+rVV10's least direct gap, at a point near k = (0.3, 0.29, 0), is weak: its Kane energy 2|p|²/m is 0.12 eV, as a mean over polarisations (0.05 across c and 0.28 along c). No transition at that point up to 3.0 eV higher has a mean Kane energy of 1 eV. But absorption is strong just above that gap, so the transition across the least direct gap doesn't describe the edge.", "Up to 10 eV, the mean ε₂, smoothed by 0.1 eV, has 7 peaks, of which the lowest in energy and the most prominent are 3.0 at 2.7 eV, 3.4 at 5.2 eV, 4.8 at 7.0 eV and 6.2 at 8.0 eV.", "The mean index rises by 0.6408 from 656 to 486 nm, for an Abbe number of 2.1, which doesn't count, since the crystal absorbs at or near those wavelengths.", "Sunlight (AM1.5G) offers 7.1 mA/cm² above the band gap of 2.43 eV, of which a film 500 nm thick on a mirror, with no reflection at its front, absorbs 5.5 by direct transitions. With only the radiative loss of a perfect absorber with that gap, a film's efficiency would be 10.7%. That is as uncertain as the absorption near the edge.", "The shift exceeds the gap that it corrects, so the strength of the absorption near the edge is uncertain. Where that absorption is strong, the index is uncertain too, even at long wavelengths. In a magnet one shift for all transitions is crude, and those within an ion's own shell, which colour many such crystals, are missing."]}, "run_times": {"this_property": ["HSE06 single point with band energies (8 atoms, 4×4×4 k-mesh, bands at 3 k-points, spin-polarised): 54 s on 16 vCPUs (Intel Xeon).", "r²SCAN+rVV10 single point with independent-particle optics (8 atoms, 256 k-points, 128-point k-mesh for the optics, 80 bands, k·p interpolation between the k-points, spin-polarised): 29 s on 16 vCPUs (Intel Xeon).", "r²SCAN+rVV10 single point with independent-particle optics (8 atoms, 256 k-points, 1 k-point for the optics, 18 empty bands, spin-polarised): 61 s on 16 vCPUs (Intel Xeon).", "Together these used 38 vCPU-minutes."]}}